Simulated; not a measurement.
{"formula": "CeGaTe2", "space_group": "P2_1/m", "property": "orbital make-up of the electronic states", "method": {"name": "r²SCAN+rVV10, with Löwdin's projections of the states", "program": "our DFT code", "known_error": "In our tests on 61 crystals, our DFT code and VASP agreed within 0.05 eV on a centre and 1 point on a share nine times in ten, but another choice of orbitals often changes a share by 10 to 60% of itself, and typically moves a centre by 0.1 eV, or by 0.3 for an early metal's d and 0.7 for a metal's p."}, "notes": ["Our DFT code projects the states on free atoms' orbitals, made orthogonal by Löwdin's method, and our own script averages over energy, so counts and shares are approximate.", "A shell's centre is the mean energy of the middle 80% of its filled states, over all its element's atoms, and its marks are the means around their 10% and 90% points. Its count includes its share of the bonds, so a formally empty shell has one too.", "Energies are from the valence-band top, and states are counted down to −12 eV, or −17 for Ce 5d, Ga 4s, Ga 4p, Te 5s and Te 5p. A shell may have gaps between its marks, so its centre is a mean and needn't be a level. Weight in a distant band can pull a mark far out, and the centre too.", "The shares of the highest filled and the lowest empty state are means over any states that are degenerate with them. Those within 0.3 eV can differ, since a flatter band nearby can outweigh that state.", "The rest of the states lies in shells that aren't named, such as most elements' outer s, or in no orbital, as between the atoms. Most metals' empty p shells aren't projected on, so their neighbours' counts and shares take in part of that weight.", "The d shell of Ce is wide enough to take in part of the neighbours' states, so its weight in the filled states can be too high.", "These states are calculated without spin–orbit coupling, which would split Ce 4f and Te 5p.", "The remaining notes are on the crystal's structure and ground state.", "r²SCAN leaves the 4f electron of trivalent Ce at the Fermi level, which can make an insulator a metal. A partly filled 4f shell has several states in r²SCAN, and a calculation can end in one that is up to 0.1 eV per atom above the lowest.", "Beside the open 4f shell of trivalent Ce, Eu or Yb, the gap in r²SCAN+rVV10 usually opens at the 4f levels, and was 4 to 8 times too narrow in our tests on five oxides.", "r²SCAN+rVV10 can choose the wrong magnetic order, or give one to a crystal that really has none."], "caution": "The crystal's structure or ground state is in some doubt; see the notes after the results.", "structure": {"cell": {"a": 6.243, "b": 4.455, "c": 8.8, "beta": 110.48}, "sites": [["Ce", "2e", 0.1361, 0.25, 0.2922], ["Ga", "2e", 0.2631, 0.25, 0.8128], ["Te", "2e", 0.7049, 0.25, 0.4216], ["Te", "2e", 0.7249, 0.25, 0.9298]], "relaxed_in": "r²SCAN+rVV10", "starting_structure": "a calculated one from the Alexandria database"}, "values": {"filled_shells": {"Ce 5d": {"electrons_per_atom": 2.0, "centre_eV": null, "lower_mark_eV": null, "upper_mark_eV": -0.9}, "Ce 4f": {"electrons_per_atom": 1.2, "centre_eV": -0.19, "lower_mark_eV": -1.6, "upper_mark_eV": 0.0}, "Ga 4s": {"electrons_per_atom": 1.5, "centre_eV": -4.99, "lower_mark_eV": -8.1, "upper_mark_eV": -0.9}, "Ga 4p": {"electrons_per_atom": 1.6, "centre_eV": null, "lower_mark_eV": null, "upper_mark_eV": -1.2}, "Te 5s": {"electrons_per_atom": 1.6, "centre_eV": -11.03, "lower_mark_eV": -11.7, "upper_mark_eV": -9.0}, "Te 5p": {"electrons_per_atom": 4.3, "centre_eV": -2.5, "lower_mark_eV": -4.9, "upper_mark_eV": -1.0}}, "shares_within_0.3_eV_of_the_valence_band_top_percent": {"Ce 4f": 93, "Te 5p": 3, "Ce 5d": 2, "Ga 4p": 1}, "shares_within_0.3_eV_of_the_conduction_band_bottom_percent": {"Ce 4f": 92, "Ce 5d": 3, "Ga 4p": 2, "Te 5p": 2, "the rest": 1}, "shares_of_the_highest_filled_state_percent": {"Ce 4f": 93, "Te 5p": 4, "Ce 5d": 2, "Ga 4s": 1, "the rest": 1}, "shares_of_the_lowest_empty_state_percent": {"Ce 4f": 62, "Ce 5d": 20, "Ga 4p": 16, "Te 5p": 2, "the rest": 1}}, "ground_state": {"method": "r²SCAN+rVV10", "program": "our DFT code", "energy_above_hull_meV_per_atom": 26, "magnetic_order": "antiferromagnetic"}, "notes_on_the_results": {"notes": ["Part of Ce 5d lies far down, among the s bands, which pull its lower mark down to −8.9 eV, and can pull its centre too, which comes out at −2.87 eV, so neither is given as a value.", "Part of Ga 4p lies far down, among the s bands, which pull its lower mark down to −11.2 eV, and can pull its centre too, which comes out at −4.04 eV, so neither is given as a value.", "The remaining notes are on the crystal's structure and ground state.", "In its magnetic order, a distortion shifts atoms by up to 0.02 Å, which is averaged out in the structure that is given."]}, "run_times": {"this_property": ["Our DFT code, r²SCAN+rVV10 single point with density of states, with its SCF unconverged (16 atoms, 4×4×4 k-mesh, 448-point k-mesh for the density of states, spin-polarised): 5.5 min on 16 vCPUs (Intel Xeon).", "Our DFT code, r²SCAN+rVV10 single point with density of states (16 atoms, 4×4×4 k-mesh, 448-point k-mesh for the density of states, spin-polarised): 6.6 min on 32 vCPUs (Intel Xeon).", "Together these used 5.0 vCPU-hours."]}}